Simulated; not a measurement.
{"formula": "Ac2ZnCoO6", "space_group": "R-3", "property": "orbital make-up of the electronic states", "method": {"name": "r²SCAN+U (U = 2.3 eV on Co), with Löwdin's projections of the states", "program": "our DFT code", "known_error": "In our tests on eleven compounds of Cr to Ni, VASP's U, which acts on other orbitals than our DFT code's, gave the d states 1 to 9 points more of the valence edge, in one made the lowest empty state another band's, and moved the d states' centre up by up to 0.4 eV and the anion's p down by up to 0.6 in the five where those were compared, while another choice of orbitals often changes a share by 10 to 60% of itself."}, "notes": ["Our DFT code projects the states on free atoms' orbitals, made orthogonal by Löwdin's method, and our own script averages over energy, so counts and shares are approximate.", "A shell's centre is the mean energy of the middle 80% of its filled states, over all its element's atoms, and its marks are the means around their 10% and 90% points. Its count includes its share of the bonds, so a formally empty shell has one too.", "What a shell has below the lowest energy that is counted, as in the 2s bands of N, O and F, is left out, so its count can be short.", "In our tests against measurement (in arXiv:1505.05245 and arXiv:2007.11150), r²SCAN put the d states of Zn and Cd 1.6 to 3.2 eV too high.", "Energies are from the valence-band top, and states are counted down to −12 eV, or −17 for Zn 3d. A shell may have gaps between its marks, so its centre is a mean and needn't be a level. Weight in a distant band can pull a mark far out, and the centre too.", "The U lowers the filled states of the shell that it acts on and raises the empty ones, so these figures depend on its size.", "The shares of the highest filled and the lowest empty state are means over any states that are degenerate with them. Those within 0.3 eV can differ, since a flatter band nearby can outweigh that state.", "The rest of the states lies in shells that aren't named, such as most elements' outer s, or in no orbital, as between the atoms. Most metals' empty p shells aren't projected on, so their neighbours' counts and shares take in part of that weight.", "The d shell of Ac is wide enough to take in part of the neighbours' states, so its weight in the filled states can be too high.", "The f shell of Ac is empty in the free atom, so its count is mixed in from other states, and its weight in the filled states depends much on the projection.", "The values leave out spin–orbit coupling.", "The remaining notes are on the crystal's structure and ground state.", "In our tests on oxides, the gap in r²SCAN with a U missed measured ones by 0.5 eV on average, and was about as often too wide as too narrow.", "r²SCAN+U can choose the wrong magnetic order, or give one to a crystal that really has none."], "caution": "The crystal's structure or ground state is in some doubt; see the notes after the results.", "values": {"filled_shells": {"Zn 3d": {"electrons_per_atom": 9.9, "centre_eV": -4.91, "lower_mark_eV": -5.8, "upper_mark_eV": -2.2}, "Co 3d": {"electrons_per_atom": 6.9, "centre_eV": -3.39, "lower_mark_eV": -5.5, "upper_mark_eV": -0.6}, "Ac 6d": {"electrons_per_atom": 1.1, "centre_eV": -2.6, "lower_mark_eV": -5.1, "upper_mark_eV": -0.9}, "Ac 5f": {"electrons_per_atom": 0.4, "centre_eV": -2.36, "lower_mark_eV": -5.4, "upper_mark_eV": -0.6}, "O 2p": {"electrons_per_atom": 4.9, "centre_eV": -2.17, "lower_mark_eV": -5.2, "upper_mark_eV": -0.5}}, "shares_within_0.3_eV_of_the_valence_band_top_percent": {"O 2p": 76, "Co 3d": 14, "Zn 3d": 5, "Ac 6d": 1, "Ac 5f": 1, "the rest": 3}, "shares_within_0.3_eV_of_the_conduction_band_bottom_percent": {"Co 3d": 51, "O 2p": 30, "Ac 5f": 2, "Zn 3d": 1, "Ac 6d": 1, "the rest": 15}, "shares_of_the_highest_filled_state_percent": {"O 2p": 86, "Zn 3d": 10, "Co 3d": 1, "the rest": 2}, "shares_of_the_lowest_empty_state_percent": {"Co 3d": 54, "O 2p": 24, "Ac 5f": 2, "Zn 3d": 1, "Ac 6d": 1, "the rest": 18}}, "structure": {"cell": {"a": 5.56, "c": 13.559}, "sites": [["Zn", "3a", 0, 0, 0], ["Co", "3b", 0, 0, 0.5], ["Ac", "6c", 0, 0, 0.25], ["O", "18f", 0.0133, 0.4857, 0.247]], "relaxed_in": "r²SCAN+U (U = 2.3 eV on Co)", "starting_structure": "a guess, made by putting other elements into another crystal's structure, and relaxing or resizing it with learned potentials"}, "ground_state": {"method": "r²SCAN+U", "program": "our DFT code", "energy_above_hull_meV_per_atom": 0, "magnetic_order": "antiferromagnetic"}, "notes_on_the_results": {"notes": ["The remaining notes are on the crystal's structure and ground state.", "The electrons with a U may settle in several states, and this is the lowest that a search found in this cell."]}, "run_times": {"this_property": ["Our DFT code, r²SCAN+U single point with density of states (20 atoms, 100 k-points, 700-point k-mesh for the density of states, spin-polarised): 7.3 min on 16 vCPUs (Intel Xeon)."]}}